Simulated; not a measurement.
{"formula": "Sb", "space_group": "R-3m", "property": "dilute substitutional solute", "of": {"solute": "Mo"}, "method": {"name": "r²SCAN+rVV10 supercell, relaxed in a fixed cell and corrected for its strain", "program": "dft", "known_error": "In pure non-magnetic metals, plain r²SCAN missed 22 measured heats of solution by 0.13 eV on average and up to 0.5, 32 changes of volume by 0.6 Å³ and up to 3.8, with transition metals' the worst, and 18 bindings with a vacancy by 0.07 eV and up to 0.2, and all three heats at saturation were 0.3 to 0.7 eV too high."}, "notes": ["One atom of Mo took the place of one of Sb in a supercell of 50 atoms that repeats every 11.3 Å, and the atoms were relaxed in the fixed cell.", "No site between the atoms was calculated. Each relaxation kept its starting symmetry, so a lower form with less would have been missed. Zero-point motion and the entropy of vibrations are left out.", "The values leave out spin–orbit coupling."], "structure": {"cell": {"a": 4.327, "c": 11.343}, "sites": [["Sb", "6c", 0, 0, 0.2332]], "relaxed_in": "r²SCAN+rVV10", "starting_structure": "a measured one from the Crystallography Open Database"}, "values": {"replaces": "Sb", "heat_of_solution_from_its_element_eV": 2.1, "heat_of_solution_at_saturation_eV": 2.18, "change_of_volume_Å3_per_solute_atom": -18.1, "solute_moment_μB": 2.3}, "ground_state": {"method": "r²SCAN+rVV10", "program": "dft", "energy_above_hull_meV_per_atom": 0, "magnetic_order": "none"}, "notes_on_the_results": {"notes": ["Its heat of solution is 2.10 eV, counted from bcc Mo (space group Im-3m). At saturation the heat is 2.18 eV, with a chemical potential, counted from the element at 0 K, of −0.07 eV for Mo, in equilibrium with solid Mo₃Sb₇ from the Materials Project. The higher that is, the less dissolves.", "Relaxing moves the nearest atoms: 6 Sb by 0.09 to 0.32 Å inwards. By the cell's stress and the host's bulk modulus, each atom of Mo would shrink the crystal by 18.1 Å³, or 59% of a mean atom's volume. For the fixed cell's strain, 0.02 eV has been taken off its energy there. The Mo has a moment of 2.27 μB. A real solute's may fluctuate or be screened, which this calculation can't show, and its size and heat depend on it.", "The whole cell has a net moment of 3.1 μB."]}, "run_times": {"this_property": ["Choice of a supercell: 4 s on 16 vCPUs (Intel Xeon).", "r²SCAN+rVV10 single point, 3 runs (2 atoms, 3,125 k-points): 6 to 8 s each on 4 vCPUs (Intel Xeon), summing to 21 s.", "r²SCAN+rVV10 single point, 2 runs (50 atoms, spin-polarised): 69 s (3×3×3 k-mesh) and 2.9 min (5×5×5 k-mesh) on 16 vCPUs (AMD EPYC).", "r²SCAN+rVV10 relaxation in a fixed cell, 3 runs (50 atoms, 3×3×3 k-mesh): from 57 s (5 steps) to 2.9 min (spin-polarised, 6 steps) on 16 vCPUs (AMD EPYC), summing to 5.3 min.", "Together these used 2.5 vCPU-hours.", "Its runs, timed or not, include those on the perfect crystal, but not any shared ones behind its elements' energies and its competing phases."]}}